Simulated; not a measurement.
{"formula": "Ca2MnGaO5", "space_group": "Ima2", "property": "orbital make-up of the electronic states", "method": {"name": "r²SCAN+U (U = 1.7 eV on Mn), with Löwdin's projections of the states", "program": "our DFT code", "known_error": "In our tests on eleven compounds of Cr to Ni, VASP's U, which acts on other orbitals than our DFT code's, gave the d states 1 to 9 points more of the valence edge, in one made the lowest empty state another band's, and moved the d states' centre up by up to 0.4 eV and the anion's p down by up to 0.6 in the five where those were compared, while another choice of orbitals often changes a share by 10 to 60% of itself."}, "notes": ["Our DFT code projects the states on free atoms' orbitals, made orthogonal by Löwdin's method, and our own script averages over energy, so counts and shares are approximate.", "A shell's centre is the mean energy of the middle 80% of its filled states, over all its element's atoms, and its marks are the means around their 10% and 90% points. Its count includes its share of the bonds, so a formally empty shell has one too.", "What a shell has below the lowest energy that is counted, as in the 2s bands of N, O and F, is left out, so its count can be short.", "Energies are from the Fermi level, and states are counted down to −12 eV, or −17 for Ga 4s. A shell may have gaps between its marks, so its centre is a mean and needn't be a level. Weight in a distant band can pull a mark far out, and the centre too.", "The U lowers the filled states of the shell that it acts on and raises the empty ones, so these figures depend on its size.", "Densities of states are of both spins, and are converged to about 5%, except beside narrow peaks and in dips. Those at the Fermi level are averaged over about 0.1 eV, so beside a steep edge they take in its tail.", "The rest of the states lies in shells that aren't named, such as most elements' outer s, or in no orbital, as between the atoms. Most metals' empty p shells aren't projected on, so their neighbours' counts and shares take in part of that weight.", "The empty d shell of Ca is projected on for the shares, and not for the counts.", "The d shell of Ca is wide enough to take in part of the neighbours' states, so its weight at the Fermi level can be too high.", "The remaining notes are on the crystal's structure and ground state.", "r²SCAN+U can choose the wrong magnetic order, or give one to a crystal that really has none."], "caution": "The crystal's structure or ground state is in some doubt; see the notes after the results.", "values": {"filled_shells": {"Mn 3d": {"electrons_per_atom": 4.9, "centre_eV": -4.07, "lower_mark_eV": -6.1, "upper_mark_eV": -1.2}, "Ga 4s": {"electrons_per_atom": 0.5, "centre_eV": -6.93, "lower_mark_eV": -7.6, "upper_mark_eV": -5.0}, "Ga 4p": {"electrons_per_atom": 0.8, "centre_eV": -4.67, "lower_mark_eV": -5.9, "upper_mark_eV": -3.0}, "O 2p": {"electrons_per_atom": 5.2, "centre_eV": -3.57, "lower_mark_eV": -5.9, "upper_mark_eV": -2.0}}, "states_at_the_fermi_level_per_eV_per_atom": 0.063, "mean_states_per_eV_per_atom_in_ranges_from_the_fermi_level": {"−1.5 to 0 eV": 0.081, "−0.3 to 0 eV": 0.071, "0 to 0.3 eV": 0.047, "0 to 1.5 eV": 0.038}, "shares_at_the_fermi_level_percent": {"O 2p": 47, "Mn 3d": 46, "Ca 3d": 1, "Ga 4p": 1, "the rest": 6}, "states_at_the_fermi_level_per_eV_per_atom_of_its_element": {"Ca 3d": 0.002, "Mn 3d": 0.26, "Ga 4s": 0.001, "Ga 4p": 0.004, "O 2p": 0.053}}, "structure": {"cell": {"a": 14.937, "b": 5.555, "c": 5.318}, "sites": [["Ca", "8c", 0.1091, 0.0272, 0], ["Mn", "4a", 0, 0, 0.4882], ["Ga", "4b", 0.25, 0.5678, 0.031], ["O", "4b", 0.25, 0.6228, 0.3836], ["O", "8c", 0.0134, 0.7459, 0.2398], ["O", "8c", 0.1438, 0.0719, 0.4512]], "relaxed_in": "r²SCAN+U (U = 1.7 eV on Mn)", "starting_structure": "a calculated one from the Materials Project"}, "ground_state": {"method": "r²SCAN+U", "program": "our DFT code", "energy_above_hull_meV_per_atom": 0, "magnetic_order": "ferromagnetic", "kind_of_order_is_decided_in_this_method": false}, "notes_on_the_results": {"notes": ["Within 1.5 eV of the Fermi level the density of states, per eV and atom and averaged over about 0.1 eV, is highest (0.33) at the lower end of that range. Within 1.5 eV of the Fermi level it is lowest (0.022) at +0.45 eV.", "The remaining notes are on the crystal's structure and ground state.", "The gap depends on the magnetic order: on the k-points of the final runs in r²SCAN+U, an order with opposed spins at +12.6 meV per Mn has a gap of about 1.3 eV, where the given order has none.", "The electrons with a U may settle in several states, and this is the lowest that a search found in this cell.", "The crystal comes out as a metal with its U, which suits insulators: a U favours moments, and an order of charges or orbitals that would open a gap can be missed."]}, "run_times": {"this_property": ["Our DFT code, r²SCAN+U single point with density of states, 2 runs (18 atoms, 7×7×7 k-mesh, 13×13×13 k-mesh for the density of states, spin-polarised): 3.2 to 3.4 min each on 16 vCPUs (AMD EPYC).", "Of these, the runs added for the analysis of the shells (methods run: r²SCAN+U) used 54 vCPU-minutes.", "Of these, the runs added for the analysis of the Fermi level (methods run: r²SCAN+U) used 52 vCPU-minutes.", "A calculation may also rest on runs that weren't added for it."]}}